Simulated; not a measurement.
{"formula": "BiSn2Cl7", "space_group": "C2/c", "property": "relaxed structure and formation energy", "method": {"name": "r²SCAN+rVV10", "program": "dft", "known_error": "On crystals of molecules or chains in our tests, it missed measured formation enthalpies by 0.07 eV per atom and volumes by 3% on average. Its competing phases and elements may have used any of our builds. Put on one zero, their energies agreed within 0.13 meV per atom in nine of ten, but about one magnetic run in fifty ended in another state."}, "notes": ["The values with spin–orbit coupling rest on a further run, with no atom moved. All the others leave it out. In our tests on four compounds of Pb, formation energies lay 0.12 eV per atom below measured enthalpies on average without the coupling, and 0.03 below with it.", "The hull is built from a list of measured and predicted phases of these elements, in the same method. Most of those were relaxed by a learned potential and then loosely by DFT, which in a few left the potential's cell as it was.", "Without spin–orbit coupling, which lowers free atoms of Tl, Pb, Bi and Po, the cohesive energy is too high.", "A label such as Cl1 counts that element's sites, in the structure's order.", "The formation energy is relative to rhombohedral Bi, grey Sn and Cl₂ molecules.", "Our list of phases has no other structure of this formula, so none was compared.", "Without spin–orbit coupling, the gap in r²SCAN+rVV10 of a compound of Pb, Bi or Po can be far wider than the real one, as it is in PbTe and Bi₂Te₃.", "With spin–orbit coupling a gap in r²SCAN+rVV10 is usually too narrow, so it needn't be nearer the real one than the gap without."], "caution": "Some of these results are doubtful; see the notes after them.", "values": {"formation_energy_eV_per_atom": -1.167, "energy_above_hull_meV_per_atom": 56, "cohesive_energy_eV_per_atom": 3.03, "band_gap_eV": 3.1, "gap_is_direct": false, "least_direct_gap_eV": 3.2, "density_g_per_cm3": 4.13, "volume_Å3_per_atom": 27.92, "magnetic_order": "none", "formation_energy_with_spin_orbit_eV_per_atom": -1.121, "band_gap_with_spin_orbit_eV": 2.36, "least_direct_gap_with_spin_orbit_eV": 2.46, "dimensions_of_bonding": 1, "is_polar": false, "nearest_neighbours_Å": {"Sn–Cl": 2.51, "Bi–Cl": 2.59}, "neighbours": {"Bi": "6 Cl (2 at 2.59, 2 at 2.75 and 2 at 3.04 Å) [1 more Cl at 3.43 Å]", "Sn": "4 Cl at 2.51 to 3.02 Å [SnCl₄, all to one side, with angles of 73 to 153°; 1 more Cl at 3.50 Å]", "Cl1": "2 Sn at 2.74 Å (124° apart)", "Cl2": "1 Bi at 2.59 Å and 1 Sn at 3.02 Å (Bi–Cl–Sn 87°)", "Cl3": "1 Sn at 2.60 Å and 1 Bi at 2.75 Å (Sn–Cl–Bi 93°)", "Cl4": "1 Sn at 2.51 Å and 1 Bi at 3.04 Å (Sn–Cl–Bi 88°)"}, "shortest_distances_of_other_pairs_Å": {"Bi–Sn": 3.87}, "lowest_mixture_of_other_formulas": [{"formula": "SnCl2", "space_group": "Pnma", "share_of_atoms": 0.6, "formation_energy_eV_per_atom": -1.218, "structure_is_from": "the Materials Project"}, {"formula": "BiCl3", "space_group": "Cmc2_1", "share_of_atoms": 0.4, "formation_energy_eV_per_atom": -1.23, "structure_is_from": "our own calculations"}], "energy_above_that_mixture_meV_per_atom": 56}, "structure": {"cell": {"a": 15.834, "b": 9.019, "c": 10.955, "beta": 134.44}, "sites": [["Bi", "4e", 0, 0.2793, 0.25], ["Sn", "8f", 0.1252, 0.1965, 0.6982], ["Cl", "4e", 0, 0.6597, 0.25], ["Cl", "8f", 0.1589, 0.0871, 0.4746], ["Cl", "8f", 0.0838, 0.184, 0.1129], ["Cl", "8f", 0.1363, 0.4336, 0.5902]], "relaxed_in": "r²SCAN+rVV10", "before_relaxation": {"source": "a calculated one from the Alexandria database", "space_group": "C2/c", "cell": {"a": 15.693, "b": 10.303, "c": 11.192, "beta": 124.1}, "sites": [["Bi", "4e", 0, 0.2383, 0.25], ["Sn", "8f", 0.0649, 0.1923, 0.6248], ["Cl", "4e", 0, 0.6486, 0.25], ["Cl", "8f", 0.1115, 0.0512, 0.4251], ["Cl", "8f", 0.1125, 0.2133, 0.1298], ["Cl", "8f", 0.1186, 0.3781, 0.5289]]}}, "notes_on_the_results": {"notes": ["DFT reaches this structure both by itself and after a learned potential has taken the relaxation's first steps. No distortion of lower symmetry was looked for, except any that an order of spins or orbitals brings, so the crystal may be unstable against one.", "The crystal's relaxation moved far from the starting structure.", "Through its 6 Cl, Bi shares faces with 2 Sn. Through its 4 Cl, Sn shares a face with 1 Bi, and a corner with 1 Sn (Sn–Cl–Sn 124°).", "The strongest bonds, judged by their lengths, form chains, and the shortest contact between those is Cl–Cl at 3.34 Å.", "No moments survive from a start with parallel spins.", "The band gap is indirect, from a point near k = (0, 0.22, 0) to a point near k = (0.65, 0, 0.09). The least direct gap lies at a point near k = (0.63, 0.08, 0.06). Here k is in the reciprocal axes of the conventional cell."]}, "run_times": {"relaxation_and_ground_state": ["The learned potential PET-MAD, first guess at the structure, which DFT may not use (20 atoms): 6 s on 4 vCPUs (AMD EPYC).", "r²SCAN+rVV10 single point, 2 runs (20 atoms, 16 k-points, spin-polarised): 11 to 13 s each on 16 vCPUs (Intel Xeon).", "r²SCAN+rVV10 single point (20 atoms, 16 k-points): 18 s on 4 vCPUs (Intel Xeon).", "r²SCAN+rVV10 relaxation, 5 runs (20 atoms): from 8 s (4×4×4 k-mesh, 2 steps) to 29 s (16 k-points, 12 steps) on 16 vCPUs, summing to 90 s.", "r²SCAN+rVV10 single point with band energies, 4 runs (20 atoms, 18 k-points): from 7 s (bands at 36 k-points) to 21 s (bands at 30 k-points) on 16 vCPUs, summing to 55 s.", "r²SCAN+rVV10+SOC single point with band energies, 2 runs (20 atoms, 16 k-points): 11 s (with a search for the band edges over many further k-points) and 31 s (bands at 14 k-points) on 16 vCPUs.", "Together these used 58 vCPU-minutes."]}}